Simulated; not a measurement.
{"formula": "HfCrIr2", "space_group": "P4/mmm", "property": "plasma frequency and Fermi velocity", "method": {"name": "r²SCAN", "program": "The DFT code and BoltzTraP2 26.3.1", "known_error": "In our tests on 28 metals, its plasma frequencies missed the measured ones by 13% in the median and were mostly too high, most of all in the magnets Fe and FeSn, at 1.7 and 2.6 times the measured."}, "notes": ["BoltzTraP2 interpolated the bands from 405 irreducible k-points. The sums over the Fermi surface are at 300 K, without spin–orbit coupling. The plasma frequency is Drude's, unscreened. All electrons are taken to have one mean free path λ, which isn't calculated. Correlations that make electrons heavier are left out.", "These are the figures of the magnetic order that is given, and can change much with that order.", "The remaining notes are on the crystal's structure and ground state.", "r²SCAN puts the magnetic metals Cr, Fe and Co too low in energy beside many of their compounds, so one that has been made can seem unstable, most of all where that element is among its competing phases.", "r²SCAN can give a metal moments that are too large, or that the real one lacks, and can choose the wrong order."], "caution": "The crystal's structure or ground state is in some doubt; see the notes after the results.", "structure": {"cell": {"a": 4.148, "c": 3.626}, "sites": [["Hf", "1a", 0, 0, 0], ["Cr", "1c", 0.5, 0.5, 0], ["Ir", "2e", 0, 0.5, 0.5]], "relaxed_in": "r²SCAN", "starting_structure": "a calculated one from the Alexandria database"}, "values": {"plasma_frequency_eV": 4.56, "rms_fermi_velocity_1e5_m_per_s": 5.41, "resistivity_times_mean_free_path_1e-16_ohm_m2": 14.0, "lowest_plasma_frequency_eV": 4.0, "highest_plasma_frequency_eV": 4.81, "resistivity_times_mean_free_path_along_best_axis_1e-16_ohm_m2": 13.3, "resistivity_times_mean_free_path_along_worst_axis_1e-16_ohm_m2": 15.6}, "ground_state": {"method": "r²SCAN", "program": "dft", "energy_above_hull_meV_per_atom": 3, "magnetic_order": "antiferromagnetic", "kind_of_order_is_decided_in_this_method": false}, "notes_on_the_results": {"notes": ["The plasma frequency is 4.81 eV in the ab plane and 4.00 along c, with a root mean square of 4.56. On their own k-mesh, these sums have 0.42 states per eV and atom at the Fermi level.", "The resistivity times λ is 13.3 × 10⁻¹⁶ Ω m² in the ab plane and 15.6 along c, with a harmonic mean of 14.0.", "The remaining notes are on the crystal's structure and ground state.", "The magnetic order is undecided, since the lowest states are too close to rank with confidence."]}, "run_times": {"this_property": ["r²SCAN single point with band energies, 5 runs (8 atoms, 12×12×12 k-mesh, spin-polarised): from 15 s (bands at 66 k-points) to 62 s (bands at 405 k-points) on 16 vCPUs, summing to 2.3 min.", "BoltzTraP2, band interpolation and Boltzmann transport, 3 runs (8 atoms, 20 bands): from 19 s (163 irreducible k-points) to 24 s (66 irreducible k-points) on 4 vCPUs (AMD EPYC), summing to 63 s.", "Together these used 42 vCPU-minutes."]}}